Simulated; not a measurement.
{"formula": "Dy2SnS5", "space_group": "Pbam", "property": "large polarons", "method": {"name": "r²SCAN, by Fröhlich's model and Feynman's solution of it, from the band masses, the Born charges and the vibrations at Γ", "program": "our DFT code", "known_error": "In our tests on six simple semiconductors and halides, the electrons' coupling lay within 20% of the value that follows from measurements in five (listed by Devreese, arXiv:cond-mat/0004497) and was half of it in CuCl (whose measured phonon we took from memory), and holes, edges of d or f bands and compounds of Pb, Bi or Po weren't tested; none of those tests used our PAW files with 4f in the core."}, "notes": ["Spin–orbit coupling is left out. Where an edge is made of the levels of Sn, other than s levels, it can change that carrier's mass severalfold, and the other values change with the mass.", "With 4f held in the core, the band edges are those of the other electrons, and the real crystal may have a 4f level between them.", "Masses are in electron masses, at the polar phonons' energy from each band edge, and α is the Fröhlich coupling. The model leaves out short-range forces, which can trap a carrier whatever its α.", "Here k is in the reciprocal vectors of the cell that is given.", "The remaining notes are on the crystal's structure and ground state.", "Dy is calculated as trivalent, with its 4f electrons held in the core, so their moment and levels are left out. Its PAW file is pslibrary's, regenerated with an added f projector that was set by agreement with VASP.", "The ground state's values with spin–orbit coupling are our DFT code's without it, plus the changes that VASP finds in r²SCAN, since our DFT code can't add it with our PAW files that hold 4f electrons in the core."], "caution": "Some of these results are doubtful; see the notes after them.", "values": {"electron_frohlich_coupling": 0.641, "electron_polaron_binding_meV": 22, "electron_polaron_mass_m_e": 0.27, "hole_frohlich_coupling": 1.21, "hole_polaron_binding_meV": 42, "hole_polaron_mass_m_e": 1.1, "mean_longitudinal_polar_phonon_meV": 34}, "structure": {"cell": {"a": 7.737, "b": 11.321, "c": 3.794}, "sites": [["Dy", "4g", 0.0257, 0.3267, 0], ["Sn", "2b", 0, 0, 0.5], ["S", "2d", 0, 0.5, 0.5], ["S", "4g", 0.1681, 0.0978, 0], ["S", "4h", 0.1778, 0.806, 0.5]], "relaxed_in": "r²SCAN", "starting_structure": "a calculated one from the Materials Project"}, "ground_state": {"method": "r²SCAN", "program": "our DFT code", "energy_above_hull_meV_per_atom": 17, "magnetic_order_without_4f_moments": "none"}, "notes_on_the_results": {"notes": ["ε∞ is 8.92 and ε₀ is 20.3, and 1/ε∞ − 1/ε₀, as a mean over directions, is 0.0630. The longitudinal polar modes that screen most lie between 23 and 42 meV.", "Electrons, at Γ: the conductivity mass is 0.24, and α uses ⟨√m⟩² = 0.25. Summed over the polar modes, α is 0.64, and with a mean phonon of 33 meV the length √(ħ/2mω) is 21.5 Å. The polaron is bound by 21.6 meV, and its mass is 0.27.", "Holes, at a point near k = (0, 0, 0.12): the conductivity mass is 0.85, and α uses ⟨√m⟩² = 0.91. Summed over the polar modes, α is 1.21, and with a mean phonon of 34 meV the length √(ħ/2mω) is 11.1 Å. The polaron is bound by 41.6 meV, and its mass is 1.1. With the band's anisotropy, the coupling is taken to add to the polaron's mass as α = 1.34 would in a round band. Another valley at the zone-boundary point k = (0.5, 0.5, 0), 0.12 eV further from the gap, is left out.", "With so narrow a calculated gap, ε∞ and a light band's mass can be far off, and the polarons' values with them.", "The remaining notes are on the crystal's structure and ground state.", "At its size, the gap in r²SCAN is typically 20 to 40% too narrow, by our tests, and can be under half the real one."]}, "run_times": {"this_property": ["Our DFT code, r²SCAN DFPT Γ-point phonons, permittivity and Born charges with their ground state (16 atoms, 120 k-points, 672-point k-mesh for the field's response in a reduced basis): 15 min on 16 vCPUs (AMD EPYC).", "Our DFT code, r²SCAN single point with band energies, 2 runs (16 atoms, 72 k-points): 11 s (bands at 56 k-points) and 15 s (bands at 105 k-points) on 16 vCPUs (AMD EPYC).", "Our DFT code, r²SCAN single point with band energies, 4 runs (16 atoms, 72 k-points, bands at 4 k-points): 9 to 18 s each on 4 vCPUs (AMD EPYC), summing to 60 s.", "Together these used 4.1 vCPU-hours."]}}